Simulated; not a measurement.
{"formula": "HfCo4In", "space_group": "F-43m", "property": "Bader charges", "method": {"name": "r²SCAN, with Bader's analysis of the density", "program": "our DFT code", "known_error": "In our tests on over 100 crystals, our DFT code's and VASP's mean charges of an element differed by 0.01 e in the median, and by about 0.3 e at most, in perchlorates, where our DFT code's match a calculation with all the electrons."}, "notes": ["A Bader charge is not an oxidation state: in a salt it's usually smaller, and in an alloy it also counts how the atoms share the space.", "Our own script averages the atoms' charges, and gives any maximum of the density on a bond between two like atoms of a non-metal or metalloid to those atoms.", "Electrons between the atoms, as in an electride, count as an atom's unless the density has a maximum there.", "The values leave out spin–orbit coupling.", "The remaining notes are on the crystal's structure and ground state.", "r²SCAN puts the magnetic metals Cr, Fe and Co too low in energy beside many of their compounds, so one that has been made can seem unstable, most of all where that element is among its competing phases.", "r²SCAN can give a metal moments that are too large, or that the real one lacks, and can choose the wrong order."], "structure": {"cell": {"a": 6.916}, "sites": [["Hf", "4a", 0, 0, 0], ["Co", "16e", 0.6262, 0.6262, 0.6262], ["In", "4c", 0.25, 0.25, 0.25]], "relaxed_in": "r²SCAN", "starting_structure": "a calculated one from the Alexandria database"}, "values": {"mean_charges_e": {"Hf": 1.53, "Co": -0.41, "In": 0.12}, "mean_basin_volumes_Å3": {"Hf": 13.5, "Co": 13.1, "In": 17.0}}, "ground_state": {"method": "r²SCAN", "program": "our DFT code", "energy_above_hull_meV_per_atom": 39, "magnetic_order": "ferromagnetic"}, "run_times": {"this_property": ["Our DFT code, r²SCAN single point with Bader charges (6 atoms, 10×10×10 k-mesh, spin-polarised): 61 s on 4 vCPUs (AMD EPYC)."]}}